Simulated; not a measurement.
{"formula": "PdIn5", "space_group": "Pmma", "property": "electric field gradients and quadrupole couplings", "method": {"name": "r²SCAN", "program": "dft", "known_error": "In our tests on 74 crystals, 83 quadrupole couplings of various elements lay typically 10% from the measured ones, and within 25% four times in five, though small ones can be far off."}, "notes": ["The gradients are for atoms at rest. Vzz is the tensor's principal value of largest size. A coupling is the size of eQVzz/h, for the isotope's tabulated quadrupole moment Q (Stone, IAEA, INDC(NDS)-0833, 2021). A site's number counts its element's sites in the structure's order.", "Spin–orbit coupling is left out, which can move the gradients at and beside In. In our tests it moved some heavy elements' by next to nothing, and Bi's in Bi₂Se₃ by over half."], "caution": "Some of these results are doubtful; see the notes after them.", "structure": {"cell": {"a": 8.787, "b": 4.245, "c": 7.547}, "sites": [["Pd", "2e", 0.25, 0, 0.2024], ["In", "2a", 0, 0, 0], ["In", "2e", 0.25, 0, 0.5704], ["In", "2f", 0.25, 0.5, 0.9026], ["In", "4j", 0.057, 0.5, 0.3143]], "relaxed_in": "r²SCAN", "starting_structure": "a calculated one from the Alexandria database"}, "values": {"sites": {"Pd": {"Vzz_1e21_V_per_m2": null}, "In1": {"Vzz_1e21_V_per_m2": -19.4, "asymmetry": 0.5, "Vzz_axis": "towards a neighbouring Pd", "isotope": "115In", "quadrupole_coupling_size_MHz": 361, "highest_NQR_line_MHz": 59.0}, "In2": {"Vzz_1e21_V_per_m2": -17.0, "asymmetry": 0.37, "Vzz_axis": "along c (towards a neighbouring Pd)", "isotope": "115In", "quadrupole_coupling_size_MHz": 317, "highest_NQR_line_MHz": 52.2}, "In3": {"Vzz_1e21_V_per_m2": -5.8, "asymmetry": 0.97, "Vzz_axis": "along a", "isotope": "115In", "quadrupole_coupling_size_MHz": 108, "highest_NQR_line_MHz": 16.6}, "In4": {"Vzz_1e21_V_per_m2": 4.38, "asymmetry": 0.73, "Vzz_axis": "towards a neighbouring In", "isotope": "115In", "quadrupole_coupling_size_MHz": 81.7, "highest_NQR_line_MHz": 13.0}}}, "ground_state": {"method": "r²SCAN", "program": "dft", "energy_above_hull_meV_per_atom": 31, "magnetic_order": "none"}, "notes_on_the_results": {"notes": ["In 10²¹ V/m², Vzz comes out as −0.82 (asymmetry 0.49) at Pd. That isn't given as a value, since it changes much with the k-points.", "By Löwdin's projections, In1's p orbital along the axis of Vzz holds 0.80 electrons, and the two across it 0.57 each on average; In2's p orbital along the axis of Vzz holds 0.66 electrons, and the two across it 0.45 each on average; In3's p orbital along the axis of Vzz holds 0.67 electrons, and the two across it 0.62 each on average. These counts move charge from anions to cations, so they compare only between sites with like neighbours, and to about 0.03 electron. In our tests such counts followed large changes of a gradient, but not always those of about 10%.", "Where the asymmetry is near 1, Vzz's sign and axis say little.", "The remaining notes are on the crystal's structure and ground state.", "Another structure of this formula, one built by analogy with a form of PdAuIn₄, in space group P4/mmm, lies 20 meV per atom below the crystal."]}, "run_times": {"this_property": ["r²SCAN single point with electric field gradients, 2 runs (12 atoms): 9 s (320 k-points) and 18 s (660 k-points) on 16 vCPUs.", "r²SCAN single point (12 atoms, 320 k-points): 16 s on 16 vCPUs (AMD EPYC).", "Together these used 11 vCPU-minutes."]}}